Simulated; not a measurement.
{"series": "The ions of Cu(C2H4)X, in the gas", "what_changes": "the ligand X", "about": "These values are gathered from the members' own records, and the series may have further members that aren't given here. A pair of members is compared in the methods that have both. The methods disagree on it if two put it in opposite orders, each by more than any stated margin, and it's otherwise too close to tell if one is within that margin. Signs are counted likewise. A percentage is null where the mean size is within the margin. Agreement between methods doesn't show that they're right.", "quantities": [{"quantity": "the vertical ionisation energy, in eV", "methods_and_checks": ["Single points in PySCF, in a triple-zeta basis with diffuse functions (quadruple zeta for CCSD(T)), on ωB97X-D3(BJ) structures, with a shared spin–orbit shift and, unless the value is vertical, zero-point energy. A member may never have been made. The check that follows covers only the members that are marked as within it. On 24 measured vertical ionisation energies of transition metals' compounds (d⁰ and d¹⁰ halides and oxides, metallocenes and two carbonyls), ωB97M-V is off by a mean of 0.22 eV (2.3%), which passes the limit of 5% that was set beforehand, as do its trends."], "members": [{"member": "CuCp(C2H4) (X = Cp)", "ωB97M-V": 7.5, "PBE0-D3(BJ)": 7.43, "r²SCAN-D4": 7.36, "B2GP-PLYP-D3(BJ)": 7.58, "CCSD(T)": 7.61}, {"member": "CuCl(C2H4) (X = Cl)", "ωB97M-V": 9.51, "PBE0-D3(BJ)": 9.4, "r²SCAN-D4": 9.33, "B2GP-PLYP-D3(BJ)": 9.53, "CCSD(T)": 9.76}, {"member": "Cu(acac)(C2H4) (X = acac, acetylacetonato)", "note": "In r²SCAN-D4, Cu(acac)(C2H4)⁺ at the neutral's structure slid away from the electronic state that it started in.", "ωB97M-V": 8.09, "PBE0-D3(BJ)": 7.97, "r²SCAN-D4": 7.79, "B2GP-PLYP-D3(BJ)": 8.24}, {"member": "Cu(nacnac)(C2H4) (X = nacnac, N,N'-dimethyl-2,4-pentanediiminato)", "note": "In the reference determinant of B2GP-PLYP-D3(BJ), Cu(nacnac)(C2H4)⁺ at the neutral's structure is a mixture of spins (⟨S²⟩ is 0.94, against 0.75 for a pure doublet), which makes B2GP-PLYP-D3(BJ) less sure.", "ωB97M-V": 6.57, "PBE0-D3(BJ)": 6.51, "r²SCAN-D4": 6.48, "B2GP-PLYP-D3(BJ)": 6.78}], "agreement": {"margin": 0.05, "all methods": {"on_each_member's_sign": {"agree": 4, "disagree": 0}, "on_each_pair's_order": {"agree": 6, "disagree": 0}}, "PBE0-D3(BJ) against ωB97M-V": {"on_each_member's_sign": {"agree": 4, "disagree": 0}, "on_each_pair's_order": {"agree": 6, "disagree": 0}, "mean_difference": -0.09, "mean_absolute_difference_as_percent_of_the_mean_size": 1.1, "mean_absolute_difference_in_changes_between_members_as_percent_of_their_mean_size": 2.3}, "r²SCAN-D4 against ωB97M-V": {"on_each_member's_sign": {"agree": 4, "disagree": 0}, "on_each_pair's_order": {"agree": 6, "disagree": 0}, "mean_difference": -0.177, "mean_absolute_difference_as_percent_of_the_mean_size": 2.2, "mean_absolute_difference_in_changes_between_members_as_percent_of_their_mean_size": 7.1}, "B2GP-PLYP-D3(BJ) against ωB97M-V": {"on_each_member's_sign": {"agree": 4, "disagree": 0}, "on_each_pair's_order": {"agree": 6, "disagree": 0}, "mean_difference": 0.115, "mean_absolute_difference_as_percent_of_the_mean_size": 1.5, "mean_absolute_difference_in_changes_between_members_as_percent_of_their_mean_size": 6.8}, "CCSD(T) against ωB97M-V": {"on_each_member's_sign": {"agree": 2, "disagree": 0}, "on_each_pair's_order": {"agree": 1, "disagree": 0}, "mean_difference": 0.18, "mean_absolute_difference_as_percent_of_the_mean_size": 2.1, "mean_absolute_difference_in_changes_between_members_as_percent_of_their_mean_size": 7.0}}}, {"quantity": "the adiabatic ionisation energy, in eV", "methods_and_checks": ["Single points in PySCF, in a triple-zeta basis with diffuse functions (quadruple zeta for CCSD(T)), on ωB97X-D3(BJ) structures, with a shared spin–orbit shift and, unless the value is vertical, zero-point energy. A member may never have been made. Each ion has the lowest form that any start reached. Other isomers weren't searched for, and may lie lower. The check that follows covers only the members that are marked as within it. On 23 measured adiabatic ionisation energies of transition metals' compounds (small oxides, carbonyls, Cp compounds and three monofluorides), ωB97M-V is off by a mean of 0.22 eV (2.9%), which passes the limit of 5% that was set beforehand, as do its trends."], "members": [{"member": "CuCp(C2H4) (X = Cp)", "ωB97M-V": 7.31, "PBE0-D3(BJ)": 7.3, "r²SCAN-D4": 7.28, "B2GP-PLYP-D3(BJ)": 7.48, "CCSD(T)": 7.47}, {"member": "CuCl(C2H4) (X = Cl)", "note": "ωB97M-V is 0.52 eV from CCSD(T) for this value, so the main value is unsure. The double hybrid lies 1.03 eV outside the other functionals' range for this value. Either side may be wrong, as where one determinant describes a species badly. Its own record has more doubts.", "ωB97M-V": 9.44, "PBE0-D3(BJ)": 9.34, "r²SCAN-D4": 9.32, "B2GP-PLYP-D3(BJ)": 10.47, "CCSD(T)": 9.96}, {"member": "Cu(acac)(C2H4) (X = acac, acetylacetonato)", "ωB97M-V": 7.69, "PBE0-D3(BJ)": 7.7, "r²SCAN-D4": 7.77, "B2GP-PLYP-D3(BJ)": 7.87}, {"member": "Cu(nacnac)(C2H4) (X = nacnac, N,N'-dimethyl-2,4-pentanediiminato)", "note": "In the reference determinant of B2GP-PLYP-D3(BJ), Cu(nacnac)(C2H4)⁺ is a mixture of spins (⟨S²⟩ is 0.91, against 0.75 for a pure doublet), which makes B2GP-PLYP-D3(BJ) less sure.", "ωB97M-V": 6.43, "PBE0-D3(BJ)": 6.42, "r²SCAN-D4": 6.44, "B2GP-PLYP-D3(BJ)": 6.68}], "agreement": {"margin": 0.05, "all methods": {"on_each_member's_sign": {"agree": 4, "disagree": 0}, "on_each_pair's_order": {"agree": 6, "disagree": 0}}, "PBE0-D3(BJ) against ωB97M-V": {"on_each_member's_sign": {"agree": 4, "disagree": 0}, "on_each_pair's_order": {"agree": 6, "disagree": 0}, "mean_difference": -0.0275, "mean_absolute_difference_as_percent_of_the_mean_size": 0.4, "mean_absolute_difference_in_changes_between_members_as_percent_of_their_mean_size": 3.5}, "r²SCAN-D4 against ωB97M-V": {"on_each_member's_sign": {"agree": 4, "disagree": 0}, "on_each_pair's_order": {"agree": 6, "disagree": 0}, "mean_difference": -0.015, "mean_absolute_difference_as_percent_of_the_mean_size": 0.8, "mean_absolute_difference_in_changes_between_members_as_percent_of_their_mean_size": 6.8}, "B2GP-PLYP-D3(BJ) against ωB97M-V": {"on_each_member's_sign": {"agree": 4, "disagree": 0}, "on_each_pair's_order": {"agree": 6, "disagree": 0}, "mean_difference": 0.408, "mean_absolute_difference_as_percent_of_the_mean_size": 5.3, "mean_absolute_difference_in_changes_between_members_as_percent_of_their_mean_size": 28.2}, "CCSD(T) against ωB97M-V": {"on_each_member's_sign": {"agree": 2, "disagree": 0}, "on_each_pair's_order": {"agree": 1, "disagree": 0}, "mean_difference": 0.34, "mean_absolute_difference_as_percent_of_the_mean_size": 4.1, "mean_absolute_difference_in_changes_between_members_as_percent_of_their_mean_size": 16.9}}}, {"quantity": "the adiabatic electron affinity, in eV", "methods_and_checks": ["Single points in PySCF, in a triple-zeta basis with diffuse functions (quadruple zeta for CCSD(T)), on ωB97X-D3(BJ) structures, with a shared spin–orbit shift and, unless the value is vertical, zero-point energy. A member may never have been made. Each ion has the lowest form that any start reached. Other isomers weren't searched for, and may lie lower. The check that follows covers only the members that are marked as within it. On 36 measured adiabatic electron affinities of transition metals' compounds (mostly oxides and carbonyls, with only two halides), ωB97M-V is off by a mean of 0.20 eV (9.8%), which passes the limit of 12% that was set beforehand, as do its trends."], "members": [{"member": "CuCp(C2H4) (X = Cp)", "note": "CuCp(C2H4)⁻ has 2 stretched or broken Cu–C bonds (3.04, 3.05 Å). So this value isn't comparable with an intact ion's. In ωB97M-V the anion lies above the neutral and a free electron, so it's at best metastable.", "ωB97M-V": -0.2, "PBE0-D3(BJ)": -0.14, "r²SCAN-D4": -0.2, "B2GP-PLYP-D3(BJ)": -0.32, "CCSD(T)": -0.38}, {"member": "CuCl(C2H4) (X = Cl)", "ωB97M-V": 0.49, "PBE0-D3(BJ)": 0.57, "r²SCAN-D4": 0.57, "B2GP-PLYP-D3(BJ)": 0.44, "CCSD(T)": 0.45}, {"member": "Cu(acac)(C2H4) (X = acac, acetylacetonato)", "note": "The lowest form found of Cu(acac)(C2H4)⁻ doesn't hold its electron in ωB97M-V."}, {"member": "Cu(nacnac)(C2H4) (X = nacnac, N,N'-dimethyl-2,4-pentanediiminato)", "note": "Cu(nacnac)(C2H4)⁻ has 1 stretched or broken Cu–C bond (3.03 Å), 1 stretched or broken C–H bond (4.83 Å) and 1 new C–H contact at a bonding distance (1.11 Å). So this value isn't comparable with an intact ion's. In ωB97M-V the anion lies above the neutral and a free electron, so it's at best metastable.", "ωB97M-V": -0.65, "PBE0-D3(BJ)": -0.61, "r²SCAN-D4": -0.68, "B2GP-PLYP-D3(BJ)": -0.94}], "agreement": {"margin": 0.05, "all methods": {"on_each_member's_sign": {"agree": 3, "disagree": 0}, "on_each_pair's_order": {"agree": 3, "disagree": 0}}, "PBE0-D3(BJ) against ωB97M-V": {"on_each_member's_sign": {"agree": 3, "disagree": 0}, "on_each_pair's_order": {"agree": 3, "disagree": 0}, "mean_difference": 0.06, "mean_absolute_difference_as_percent_of_the_mean_size": 13.4, "mean_absolute_difference_in_changes_between_members_as_percent_of_their_mean_size": 3.5}, "r²SCAN-D4 against ωB97M-V": {"on_each_member's_sign": {"agree": 3, "disagree": 0}, "on_each_pair's_order": {"agree": 3, "disagree": 0}, "mean_difference": 0.0167, "mean_absolute_difference_as_percent_of_the_mean_size": 8.2, "mean_absolute_difference_in_changes_between_members_as_percent_of_their_mean_size": 9.6}, "B2GP-PLYP-D3(BJ) against ωB97M-V": {"on_each_member's_sign": {"agree": 3, "disagree": 0}, "on_each_pair's_order": {"agree": 3, "disagree": 0}, "mean_difference": -0.153, "mean_absolute_difference_as_percent_of_the_mean_size": 34.3, "mean_absolute_difference_in_changes_between_members_as_percent_of_their_mean_size": 21.1}, "CCSD(T) against ωB97M-V": {"on_each_member's_sign": {"agree": 2, "disagree": 0}, "on_each_pair's_order": {"agree": 1, "disagree": 0}, "mean_difference": -0.11, "mean_absolute_difference_as_percent_of_the_mean_size": 31.9, "mean_absolute_difference_in_changes_between_members_as_percent_of_their_mean_size": 20.3}}}, {"quantity": "the peak of the total cross section for ionisation by electrons, in Å²", "methods_and_checks": ["The binary-encounter-Bethe (BEB) model, on PySCF's Hartree–Fock orbitals with its threshold moved to DFT's ionisation energy, or on G₀W₀'s levels from ωB97X-D3(BJ). Both have core potentials beyond Ne. On 1 measured peak cross section of a transition metal's compound, BEB on Hartree–Fock's levels is off by 0.30 Å² (2.0%), but that is too few to judge."], "members": [{"member": "CuCp(C2H4) (X = Cp)", "BEB on Hartree–Fock's levels": 17.7, "BEB on G₀W₀'s levels": 21.3}, {"member": "CuCl(C2H4) (X = Cl)", "BEB on Hartree–Fock's levels": 10.9, "BEB on G₀W₀'s levels": 11.8}, {"member": "Cu(acac)(C2H4) (X = acac, acetylacetonato)", "BEB on Hartree–Fock's levels": 20.6, "BEB on G₀W₀'s levels": 25.0}, {"member": "Cu(nacnac)(C2H4) (X = nacnac, N,N'-dimethyl-2,4-pentanediiminato)", "BEB on Hartree–Fock's levels": 27.9, "BEB on G₀W₀'s levels": 33.1}], "agreement": {"BEB on G₀W₀'s levels against BEB on Hartree–Fock's levels": {"on_each_member's_sign": {"agree": 4, "disagree": 0}, "on_each_pair's_order": {"agree": 6, "disagree": 0}, "mean_difference": 3.53, "mean_absolute_difference_as_percent_of_the_mean_size": 18.3, "mean_absolute_difference_in_changes_between_members_as_percent_of_their_mean_size": 25.4}}}, {"quantity": "the mean static electronic polarisability, in Å³", "methods_and_checks": ["ωB97M-V without its VV10 term, in PySCF, with all electrons in x2c-TZVPPall and diffuse functions. The polarisability is the electronic part alone, from the dipole in small static fields. The check that follows covers only the members that are marked as within it. On 16 measured polarisabilities (of hydrides, halides, three metallocenes and OsO4), ωB97M-V is off by a mean of 0.31 Å³ (3.6%), which passes the limit of 6% that was set beforehand, as do its trends."], "members": [{"member": "CuCp(C2H4) (X = Cp)", "ωB97M-V": 15.6}, {"member": "CuCl(C2H4) (X = Cl)", "ωB97M-V": 9.44}, {"member": "Cu(acac)(C2H4) (X = acac, acetylacetonato)", "ωB97M-V": 18.0}, {"member": "Cu(nacnac)(C2H4) (X = nacnac, N,N'-dimethyl-2,4-pentanediiminato)", "ωB97M-V": 23.9}]}]}